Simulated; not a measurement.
{"formula": "Ta3Mo2Fe", "space_group": "P4/mmm", "property": "plasma frequency and Fermi velocity", "method": {"name": "r²SCAN", "program": "The DFT code and BoltzTraP2 26.3.1", "known_error": "In our tests on 28 metals, its plasma frequencies missed the measured ones by 13% in the median and were mostly too high, most of all in the magnets Fe and FeSn, at 1.7 and 2.6 times the measured."}, "notes": ["BoltzTraP2 interpolated the bands from 288 irreducible k-points. The sums over the Fermi surface are at 300 K, without spin–orbit coupling. The plasma frequency is Drude's, unscreened. All electrons are taken to have one mean free path λ, which isn't calculated. Correlations that make electrons heavier are left out.", "These are the figures of the magnetic order that is given, and can change much with that order.", "The remaining notes are on the crystal's structure and ground state.", "r²SCAN puts the magnetic metals Cr, Fe and Co too low in energy beside many of their compounds, so one that has been made can seem unstable, most of all where that element is among its competing phases.", "r²SCAN can give a metal moments that are too large, or that the real one lacks, and can choose the wrong order."], "values": {"plasma_frequency_eV": 4.57, "rms_fermi_velocity_1e5_m_per_s": 4.84, "resistivity_times_mean_free_path_1e-16_ohm_m2": 12.4, "lowest_plasma_frequency_eV": 3.23, "highest_plasma_frequency_eV": 5.11, "resistivity_times_mean_free_path_along_best_axis_1e-16_ohm_m2": 10.0, "resistivity_times_mean_free_path_along_worst_axis_1e-16_ohm_m2": 23.5}, "structure": {"cell": {"a": 3.187, "c": 9.431}, "sites": [["Ta", "1a", 0, 0, 0], ["Ta", "2g", 0, 0, 0.34], ["Mo", "2h", 0.5, 0.5, 0.1726], ["Fe", "1d", 0.5, 0.5, 0.5]], "relaxed_in": "r²SCAN", "starting_structure": "a calculated one from the Alexandria database"}, "ground_state": {"method": "r²SCAN", "program": "dft", "energy_above_hull_meV_per_atom": 34, "magnetic_order": "antiferromagnetic"}, "notes_on_the_results": {"notes": ["The plasma frequency is 5.11 eV in the ab plane and 3.23 along c, with a root mean square of 4.57. On their own k-mesh, these sums have 0.55 states per eV and atom at the Fermi level.", "The resistivity times λ is 10.0 × 10⁻¹⁶ Ω m² in the ab plane and 23.5 along c, with a harmonic mean of 12.4."]}, "run_times": {"this_property": ["r²SCAN single point with band energies, 5 runs (12 atoms, 484 k-points, spin-polarised): from 23 s (bands at 57 k-points) to 59 s (bands at 320 k-points) on 16 vCPUs (AMD EPYC), summing to 3.2 min.", "BoltzTraP2, band interpolation and Boltzmann transport, 3 runs (12 atoms, 30 bands): from 12 s (57 irreducible k-points) to 15 s (288 irreducible k-points) on 4 vCPUs, summing to 39 s.", "Together these used 55 vCPU-minutes."]}}